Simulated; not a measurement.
{"formula": "Ag8GeTe6", "space_group": "Pmn2_1", "property": "relaxed structure and formation energy", "method": {"name": "r²SCAN+rVV10", "program": "dft"}, "notes": ["The values with spin–orbit coupling rest on a further run, with no atom moved. All the others leave it out.", "The hull is built from a list of measured and predicted phases of these elements, in the same method. Most of those were relaxed by a learned potential and then loosely by DFT, which in a few left the potential's cell as it was.", "In our tests the cohesive energies of 22 transition metals missed by 0.4 eV per atom on average, and a compound carries its elements' errors in proportion.", "A label such as Ag1 counts that element's sites, in the structure's order.", "The formation energy is relative to fcc Ag, diamond Ge and trigonal Te.", "r²SCAN+rVV10 puts Cu's and Ag's filled d levels too high, so such a compound's gap is typically 0.6 to 1.1 eV too narrow, and can close."], "caution": "Some of these results are doubtful; see the notes after them.", "structure": {"cell": {"a": 8.209, "b": 8.132, "c": 11.65}, "sites": [["Ag", "2a", 0, 0.0885, 0], ["Ag", "2a", 0, 0.2223, 0.4174], ["Ag", "4b", 0.1862, 0.0159, 0.2114], ["Ag", "4b", 0.1793, 0.6533, 0.1276], ["Ag", "4b", 0.2139, 0.6018, 0.8013], ["Ge", "2a", 0, 0.7461, 0.4745], ["Te", "2a", 0, 0.0028, 0.5997], ["Te", "2a", 0, 0.3051, 0.1864], ["Te", "2a", 0, 0.4847, 0.5959], ["Te", "2a", 0, 0.7637, 0.9449], ["Te", "4b", 0.2394, 0.251, 0.854]], "relaxed_in": "r²SCAN+rVV10", "before_relaxation": {"source": "a calculated one from the Alexandria database", "space_group": "Pmn2_1", "cell": {"a": 8.449, "b": 8.343, "c": 11.627}, "sites": [["Ag", "2a", 0, 0.1123, 0], ["Ag", "2a", 0, 0.2502, 0.4546], ["Ag", "4b", 0.1829, 0.0082, 0.2087], ["Ag", "4b", 0.2165, 0.6607, 0.1121], ["Ag", "4b", 0.2232, 0.5999, 0.8349], ["Ge", "2a", 0, 0.7554, 0.4792], ["Te", "2a", 0, 0.0025, 0.6128], ["Te", "2a", 0, 0.2944, 0.2141], ["Te", "2a", 0, 0.5169, 0.6254], ["Te", "2a", 0, 0.7807, 0.9606], ["Te", "4b", 0.2427, 0.2535, 0.8572]]}}, "values": {"formation_energy_eV_per_atom": -0.069, "energy_above_hull_meV_per_atom": 7, "cohesive_energy_eV_per_atom": 3.03, "band_gap_eV": 0.36, "gap_is_direct": true, "least_direct_gap_eV": 0.36, "density_g_per_cm3": 7.27, "volume_Å3_per_atom": 25.92, "magnetic_order": "none", "formation_energy_with_spin_orbit_eV_per_atom": -0.061, "band_gap_with_spin_orbit_eV": 0.28, "least_direct_gap_with_spin_orbit_eV": 0.28, "dimensions_of_bonding": 3, "is_polar": true, "nearest_neighbours_Å": {"Ge–Te": 2.55, "Ag–Te": 2.72}, "neighbours": {"Ag1": "4 Te (1 at 2.72, 1 at 2.80 and 2 at 2.92 Å) and 2 Ag at 2.96 Å [AgTe₄, with angles of 85, 100, 108 and 143°]", "Ag2": "3 Te (2 at 2.77 and 1 at 2.98 Å) and 4 Ag (2 at 3.06 and 2 at 3.30 Å)", "Ag3": "3 Te (1 at 2.80, 1 at 2.82 and 1 at 2.89 Å) and 5 Ag at 2.96 to 3.38 Å", "Ag4": "4 Te (3 at 2.74 to 2.89 and 1 at 3.26 Å) and 3 Ag (1 at 2.94, 1 at 3.03 and 1 at 3.11 Å) [AgTe₄, with angles of 91 to 140°; 1 more Te at 3.85 Å]", "Ag5": "4 Te at 2.76 to 3.12 Å and 4 Ag at 3.03 to 3.51 Å", "Ge": "4 Te (2 at 2.55 and 2 at 2.56 Å) [GeTe₄ tetrahedron]", "Te1": "1 Ge at 2.55 Å and 3 Ag (1 at 2.77 and 2 at 2.89 Å)", "Te2": "8 Ag (6 at 2.77 to 2.82 and 2 at 3.26 Å)", "Te3": "1 Ge at 2.55 Å and 5 Ag (2 at 2.89, 1 at 2.98 and 2 at 3.12 Å)", "Te4": "5 Ag (1 at 2.72, 2 at 2.74 and 2 at 2.76 Å)", "Te5": "1 Ge at 2.56 Å and 4 Ag at 2.80 to 2.93 Å"}, "shortest_distances_of_other_pairs_Å": {"Ag–Ge": 3.93}, "lowest_mixture_of_other_formulas": [{"formula": "Ag2Te", "space_group": "P2_1/c", "share_of_atoms": 0.8, "formation_energy_eV_per_atom": -0.081, "structure_is_from": "the Materials Project"}, {"formula": "GeTe", "space_group": "R-3m", "share_of_atoms": 0.133, "formation_energy_eV_per_atom": -0.069, "structure_is_from": "Alexandria"}, {"formula": "Te", "share_of_atoms": 0.067}], "energy_above_that_mixture_meV_per_atom": 5}, "measured": ["Measured on Ag8GeTe6 (F-43m): density 7.22 g/cm³ (298 K, directly measured density).", "Measured on Ag8GeTe6 (γ, cubic, F-43m): density 7.3 g/cm³ (X-ray density).", "Measured on Ag8GeTe6 (F-43m): density 7.22 g/cm³ (298 K, directly measured, not X-ray).", "Measured on Ag8GeTe6 (F-43m): formation enthalpy -245 kJ/mol (298 K, EMF).", "Measured on Ag8GeTe6 (F-43m): formation enthalpy -217.5 kJ/mol (EMF with solid Ag+ electrolyte).", "Measured on Ag8GeTe6 (F-43m): optical gap 0.43 eV (293 K, absorption edge).", "Measured on Ag8GeTe6 (F-43m): optical gap 0.47 eV (295 K, absorption edge)."], "notes_on_the_results": {"notes": ["DFT reaches this structure both by itself and after a learned potential has taken the relaxation's first steps. No distortion of lower symmetry was looked for, except any that an order of spins or orbitals brings, so the crystal may be unstable against one.", "With a gap as narrow as this crystal's, r²SCAN+rVV10 can put the wrong valley lowest, as it does in Ge.", "The crystal's relaxation moved far from the starting structure.", "Through its 3 to 4 Te, each Ag shares a face with 0 to 1 Ag, an edge with 0 to 1 Ag, and corners with 12 to 17 Ag (Ag–Te–Ag 64 to 172°) and 2 Ge. Through its 4 Te, Ge shares corners with 16 Ag.", "The crystal lies 7 meV per atom above another structure of this formula, one built by analogy with a form of Ag₈GeS₆, in space group Pna2_1. That structure has a formation energy of −0.076 eV per atom and 25.4 Å³ per atom, and is listed with 60 atoms in its primitive cell. On its own mesh of k-points, that structure's gap is zero in r²SCAN+rVV10.", "No moments survive from a start with parallel spins.", "The band gap is direct, at Γ.", "Spin–orbit coupling changes the gap by at most a third, and on average narrows the direct gaps by under a third of the least one, so the bands are taken not to be inverted by it. Its band edges weren't searched for again with spin–orbit coupling, so its gap with that may be too wide."], "on_the_method": {"known_error": "On compounds with a large volume per atom in our tests, it missed measured formation enthalpies by 0.06 eV per atom and volumes by 1.7% on average. Its competing phases and elements may have used any of our builds. Put on one zero, their energies agreed within 0.13 meV per atom in nine of ten, but about one magnetic run in fifty ended in another state."}}, "run_times": {"relaxation_and_ground_state": ["The learned potential PET-MAD, first guess at the structure, which DFT may not use (30 atoms): 18 s on 4 vCPUs (AMD EPYC).", "r²SCAN+rVV10 single point, 8 runs (30 atoms): from 12 s (3×3×3 k-mesh) to 58 s (64 k-points) on 16 vCPUs, summing to 5.5 min.", "r²SCAN+rVV10 relaxation, 2 runs (30 atoms, 8 steps): 64 s (18 k-points) and 2.4 min (72 k-points) on 16 vCPUs (Intel Xeon).", "r²SCAN+rVV10 single point with band energies, 2 runs (30 atoms, 36 k-points): 43 s (bands at 4 k-points) and 1.7 min (bands at 66 k-points) on 16 vCPUs (Intel Xeon).", "r²SCAN+rVV10+SOC single point with band energies (30 atoms, 3×3×3 k-mesh, bands at 11 k-points): 3.8 min on 16 vCPUs (Intel Xeon).", "Together these used 4.0 vCPU-hours."]}}